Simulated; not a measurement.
{"formula": "RbNaOsO4", "space_group": "I-4", "property": "electric field gradients and quadrupole couplings", "method": {"name": "r²SCAN", "program": "dft", "known_error": "These runs use's own PAW data, which differ from the ground state's."}, "notes": ["The gradients are for atoms at rest. Vzz is the tensor's principal value of largest size. A coupling is the size of eQVzz/h, for the isotope's tabulated quadrupole moment Q (Stone, IAEA, INDC(NDS)-0833, 2021).", "Spin–orbit coupling is left out, which can move the gradients at and beside Os. In our tests it moved some heavy elements' by next to nothing, and Bi's in Bi₂Se₃ by over half.", "We haven't compared a gradient at Os with measurement, so the known error doesn't cover it.", "The remaining notes are on the crystal's structure and ground state.", "The gap in r²SCAN is typically 20 to 30% too narrow, by our tests."], "structure": {"cell": {"a": 6.183, "c": 7.692}, "sites": [["Rb", "2a", 0, 0, 0], ["Na", "2b", 0, 0, 0.5], ["Os", "2c", 0, 0.5, 0.25], ["O", "8g", 0.1391, 0.2661, 0.3232]], "relaxed_in": "r²SCAN", "starting_structure": "a calculated one from the Alexandria database"}, "values": {"sites": {"Rb": {"Vzz_1e21_V_per_m2": 0.195, "asymmetry": 0.0, "isotope": "87Rb", "quadrupole_coupling_size_MHz": 0.628, "highest_NQR_line_MHz": 0.314}, "Na": {"Vzz_1e21_V_per_m2": 0.156, "asymmetry": 0.0, "isotope": "23Na", "quadrupole_coupling_size_MHz": 0.393, "highest_NQR_line_MHz": 0.196}, "Os": {"Vzz_1e21_V_per_m2": 24.4, "asymmetry": 0.0, "Vzz_axis": "along c", "isotope": "189Os", "quadrupole_coupling_size_MHz": 508, "highest_NQR_line_MHz": 254}, "O": {"Vzz_1e21_V_per_m2": 8.19, "asymmetry": 0.49, "isotope": "17O", "quadrupole_coupling_size_MHz": 5.07, "highest_NQR_line_MHz": 1.46}}}, "ground_state": {"method": "r²SCAN", "program": "dft", "energy_above_hull_meV_per_atom": 95, "magnetic_order": "none"}, "notes_on_the_results": {"notes": ["By Löwdin's projections in the DFT code, Os's d orbitals hold 5.68 electrons, and dxy + dx²−y² − (dxz + dyz)/2 − dz² is −0.76, with z along the axis of Vzz. These counts move charge from anions to cations, so they compare only between sites with like neighbours, and to about 0.03 electron. A positive imbalance makes Vzz more positive, but uneven p orbitals, which aren't counted, often outweigh it."]}, "run_times": {"this_property": ["r²SCAN single point with electric field gradients (7 atoms, 288 k-points): 25 s on 4 vCPUs (Intel Xeon).", "r²SCAN single point (7 atoms, 288 k-points): 23 s on 4 vCPUs (Intel Xeon).", "Together these used 3.2 vCPU-minutes."]}}